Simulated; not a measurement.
{"formula": "YGaGe2", "space_group": "P4/mmm", "property": "relaxed structure and formation energy", "method": {"name": "r²SCAN", "program": "dft", "known_error": "On alloys and other crystals with few anions or none in our tests, it missed measured formation enthalpies by 0.05 eV per atom and volumes by 1.5% on average. Its competing phases and elements may have used any of our builds. Put on one zero, their energies agreed within 0.13 meV per atom in nine of ten, but about one magnetic run in fifty ended in another state."}, "notes": ["A learned potential took the relaxation's first steps, and DFT finished it. No distortion of lower symmetry was looked for, except any that an order of spins or orbitals brings, so the crystal may be unstable against one.", "The hull is built from a list of measured and predicted phases of these elements, in the same method. Most of those were relaxed by a learned potential and then loosely by DFT, which in a few left the potential's cell as it was.", "In our tests the cohesive energies of 22 transition metals missed by 0.4 eV per atom on average, and a compound carries its elements' errors in proportion.", "The states at the Fermi level are averaged over about 0.1 eV.", "The formation energy is relative to hcp Y (ferromagnetic in r²SCAN, unlike the real metal; the moments lower that metal by about 40 meV per Y atom), α-Ga and diamond Ge.", "Our list of phases has no other structure of this formula, so none was compared."], "values": {"formation_energy_eV_per_atom": -0.427, "energy_above_hull_meV_per_atom": 125, "cohesive_energy_eV_per_atom": 4.11, "band_gap_eV": 0.0, "states_at_fermi_level_per_eV_per_atom": 0.38, "unenhanced_sommerfeld_coefficient_mJ_per_K2_per_mol_of_atoms": 0.89, "density_g_per_cm3": 6.43, "volume_Å3_per_atom": 19.63, "magnetic_order": "none", "dimensions_of_bonding": 3, "is_polar": false, "nearest_neighbours_Å": {"Ga–Ge": 3.01, "Y–Ge": 3.01}, "neighbours": {"Y": "8 Ge at 3.01 Å and 4 Ga at 3.06 Å [cuboctahedron]", "Ga": "8 Ge at 3.01 Å and 4 Y at 3.06 Å", "Ge": "4 Y at 3.01 Å, 4 Ga at 3.01 Å and 4 Ge at 3.06 Å [cuboctahedron]"}, "lowest_mixture_of_other_formulas": [{"formula": "Y2Ga3Ge", "space_group": "Pmm2", "share_of_atoms": 0.375, "formation_energy_eV_per_atom": -0.758, "structure_is_from": "Alexandria"}, {"formula": "Y4Ga2Ge5", "space_group": "P2/m", "share_of_atoms": 0.344, "formation_energy_eV_per_atom": -0.778, "structure_is_from": "Alexandria"}, {"formula": "Ge", "share_of_atoms": 0.281}], "energy_above_that_mixture_meV_per_atom": 125}, "structure": {"cell": {"a": 4.328, "c": 4.192}, "sites": [["Y", "1a", 0, 0, 0], ["Ga", "1c", 0.5, 0.5, 0], ["Ge", "2e", 0, 0.5, 0.5]], "relaxed_in": "r²SCAN", "before_relaxation": {"source": "a calculated one from the Alexandria database", "space_group": "P4/mmm", "cell": {"a": 4.301, "c": 4.339}, "sites": [["Y", "1a", 0, 0, 0], ["Ga", "1c", 0.5, 0.5, 0], ["Ge", "2e", 0, 0.5, 0.5]]}}, "notes_on_the_results": {"notes": ["No moments survive from a start with parallel spins."]}, "run_times": {"relaxation_and_ground_state": ["The learned potential PET-MAD, first guess at the structure, which DFT may not use (4 atoms): 15 s on 4 vCPUs (AMD EPYC).", "r²SCAN single point, 3 runs (4 atoms): from 4 s (392 k-points, light settings) to 9 s (392 k-points, spin-polarised, light settings) on 4 vCPUs (Intel Xeon), summing to 22 s.", "r²SCAN relaxation (4 atoms, 432 k-points, 7 steps): 10 s on 4 vCPUs (Intel Xeon).", "r²SCAN relaxation (4 atoms, 2,662 k-points, 7 steps): 13 s on 16 vCPUs (Intel Xeon).", "r²SCAN single point with band energies (4 atoms, 588 k-points, bands at 258 k-points): 13 s on 4 vCPUs (Intel Xeon).", "Together these used 7.5 vCPU-minutes."]}}